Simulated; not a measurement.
{"formula": "SrYCuS3", "space_group": "P2_1/m", "property": "infrared spectrum", "method": {"name": "r²SCAN, from the harmonic vibrations at Γ and the Born charges", "program": "dft", "known_error": "In our tests of r²SCAN on 200 measured infrared and Raman lines of 41 crystals, half of the frequencies were within 1.6% and nine in ten within 7%, soft ones worst, but no intensity was compared with a measurement."}, "notes": ["By symmetry, the optical modes are 12Ag + 6Bg, seen in Raman spectra alone; and 5Au + 10Bu, seen in infrared spectra alone.", "Only a few kinds of bond are examined in naming a mode's motion, so it may also stretch others.", "The lines are at their harmonic, transverse frequencies. Stability away from Γ wasn't calculated. Intensities are areas, averaged over directions and for a mole of the formula as it's written. A relative one has the largest as 100, and is null where symmetry forbids the line. Brackets give the direction of the field that is absorbed. Only the main shares of the kinetic energy are given.", "The remaining notes are on the crystal's structure and ground state.", "r²SCAN puts Cu's and Ag's filled d levels too high, so such a compound's gap is typically 0.6 to 1.1 eV too narrow, and can close."], "caution": "Some of these results are doubtful; see the notes after them.", "values": {"infrared_active_lines": 15, "strongest_line_cm-1": 212, "its_intensity_km_per_mol": 567, "total_intensity_km_per_mol": 2226, "highest_polar_longitudinal_frequency_cm-1": 324, "lines": [{"frequency_cm-1": 63, "symmetry": "Ag", "relative_intensity": null, "raman_active": true, "kinetic_energy": "Sr 47%, Y 34%"}, {"frequency_cm-1": 71, "symmetry": "Bu (⊥ b)", "relative_intensity": 2, "raman_active": false, "kinetic_energy": "Cu 46%, Sr 27%, S 18%"}, {"frequency_cm-1": 75, "symmetry": "Au (∥ b)", "relative_intensity": 0, "raman_active": false, "kinetic_energy": "Cu 70%, Y 15%"}, {"frequency_cm-1": 80, "symmetry": "Bg", "relative_intensity": null, "raman_active": true, "kinetic_energy": "Sr 67%"}, {"frequency_cm-1": 90, "symmetry": "Ag", "relative_intensity": null, "raman_active": true, "kinetic_energy": "Sr 54%, Cu 21%"}, {"frequency_cm-1": 90, "symmetry": "Bg", "relative_intensity": null, "raman_active": true, "kinetic_energy": "Cu 46%, Y 33%, S 21%"}, {"frequency_cm-1": 106, "symmetry": "Au (∥ b)", "relative_intensity": 0, "raman_active": false, "kinetic_energy": "Sr 62%, Y 32%"}, {"frequency_cm-1": 112, "symmetry": "Ag", "relative_intensity": null, "raman_active": true, "kinetic_energy": "Cu 92%"}, {"frequency_cm-1": 113, "symmetry": "Bg", "relative_intensity": null, "raman_active": true, "kinetic_energy": "Y 35%, Cu 32%, Sr 29%"}, {"frequency_cm-1": 115, "symmetry": "Bu (⊥ b)", "relative_intensity": 6, "raman_active": false, "kinetic_energy": "Cu 61%, Sr 24%"}, {"frequency_cm-1": 124, "symmetry": "Ag", "relative_intensity": null, "raman_active": true, "kinetic_energy": "Cu 64%, Sr 20%"}, {"frequency_cm-1": 124, "symmetry": "Bu (⊥ b)", "relative_intensity": 6, "raman_active": false, "kinetic_energy": "Y 34%, Sr 33%, S 18%"}, {"frequency_cm-1": 139, "symmetry": "Ag", "relative_intensity": null, "raman_active": true, "kinetic_energy": "Sr 48%, Y 42%"}, {"frequency_cm-1": 154, "symmetry": "Bu (⊥ b)", "relative_intensity": 31, "raman_active": false, "kinetic_energy": "Sr 61%, Y 19%, S 19%"}, {"frequency_cm-1": 177, "symmetry": "Au (∥ b)", "relative_intensity": 37, "raman_active": false, "kinetic_energy": "S 86%", "motion": "stretches Cu–S"}, {"frequency_cm-1": 180, "symmetry": "Ag", "relative_intensity": null, "raman_active": true, "kinetic_energy": "Y 49%, S 26%, Sr 25%"}, {"frequency_cm-1": 195, "symmetry": "Bu (⊥ b)", "relative_intensity": 85, "raman_active": false, "kinetic_energy": "S 69%, Y 17%", "motion": "stretches Cu–S"}, {"frequency_cm-1": 210, "symmetry": "Ag", "relative_intensity": null, "raman_active": true, "kinetic_energy": "S 89%"}, {"frequency_cm-1": 210, "symmetry": "Bg", "relative_intensity": null, "raman_active": true, "kinetic_energy": "S 80%", "motion": "stretches Cu–S"}, {"frequency_cm-1": 212, "symmetry": "Au (∥ b)", "relative_intensity": 100, "raman_active": false, "kinetic_energy": "S 73%, Y 24%"}, {"frequency_cm-1": 220, "symmetry": "Bu (⊥ b)", "relative_intensity": 29, "raman_active": false, "kinetic_energy": "S 72%, Y 15%", "motion": "stretches Cu–S"}, {"frequency_cm-1": 221, "symmetry": "Au (∥ b)", "relative_intensity": 8, "raman_active": false, "kinetic_energy": "S 99%"}, {"frequency_cm-1": 225, "symmetry": "Bg", "relative_intensity": null, "raman_active": true, "kinetic_energy": "S 94%"}, {"frequency_cm-1": 228, "symmetry": "Bg", "relative_intensity": null, "raman_active": true, "kinetic_energy": "S 86%"}, {"frequency_cm-1": 231, "symmetry": "Bu (⊥ b)", "relative_intensity": 19, "raman_active": false, "kinetic_energy": "S 86%", "motion": "stretches Cu–S"}, {"frequency_cm-1": 241, "symmetry": "Ag", "relative_intensity": null, "raman_active": true, "kinetic_energy": "S 79%"}, {"frequency_cm-1": 252, "symmetry": "Ag", "relative_intensity": null, "raman_active": true, "kinetic_energy": "S 94%"}, {"frequency_cm-1": 257, "symmetry": "Bu (⊥ b)", "relative_intensity": 51, "raman_active": false, "kinetic_energy": "S 61%, Y 34%"}, {"frequency_cm-1": 263, "symmetry": "Ag", "relative_intensity": null, "raman_active": true, "kinetic_energy": "S 78%, Y 16%"}, {"frequency_cm-1": 283, "symmetry": "Ag", "relative_intensity": null, "raman_active": true, "kinetic_energy": "S 91%", "motion": "stretches Cu–S"}, {"frequency_cm-1": 285, "symmetry": "Bu (⊥ b)", "relative_intensity": 12, "raman_active": false, "kinetic_energy": "S 95%"}, {"frequency_cm-1": 302, "symmetry": "Bu (⊥ b)", "relative_intensity": 8, "raman_active": false, "kinetic_energy": "S 98%"}, {"frequency_cm-1": 309, "symmetry": "Ag", "relative_intensity": null, "raman_active": true, "kinetic_energy": "S 93%"}]}, "structure": {"cell": {"a": 8.273, "b": 3.923, "c": 8.63, "beta": 103.63}, "sites": [["Sr", "2e", 0.187, 0.25, 0.2363], ["Y", "2e", 0.6718, 0.25, 0.1689], ["Cu", "2e", 0.0833, 0.25, 0.587], ["S", "2e", 0.1065, 0.25, 0.8618], ["S", "2e", 0.5624, 0.25, 0.8371], ["S", "2e", 0.7879, 0.25, 0.4881]], "relaxed_in": "r²SCAN", "starting_structure": "a calculated one from the Open Quantum Materials Database"}, "ground_state": {"method": "r²SCAN", "program": "dft", "energy_above_hull_meV_per_atom": 22, "magnetic_order": "none"}, "notes_on_the_results": {"notes": ["The second strongest line, at 195 cm⁻¹, is 85% as strong as the strongest, so a small error could make them change places.", "The Born charges, as means over directions and each element's atoms, are 2.72 for Sr, 3.66 for Y, 0.46 for Cu and −2.28 for S. A line's dipole needn't follow from the mean Born charges, since their principal values run from 2.22 to 3.42 for Sr, from 2.22 to 4.64 for Y and from −2.89 to −1.35 for S.", "The remaining notes are on the crystal's structure and ground state.", "The crystal lies 22 meV per atom above another structure of this formula, one built by analogy with a form of SrGdCuS₃, in space group Pnma."]}, "run_times": {"this_property": ["r²SCAN DFPT Γ-point phonons, permittivity and Born charges with their ground state (12 atoms, 80 k-points, further k-points of its own for the field's response): 70 s on 16 vCPUs (Intel Xeon)."]}}